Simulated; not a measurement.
{"formula": "NaRhF4", "space_group": "P2_1/c", "property": "refractive index and optical absorption", "method": {"name": "r²SCAN by independent particles, moved to HSE06's gap, without excitons, local fields, phonons or spin–orbit coupling", "program": "dft"}, "notes": ["If this gap lies between the filled and the empty d levels of Rh, excitations within that shell can absorb light far below it.", "The onsets share the error of HSE06's gap. In our tests on 13 compounds of Ru, Rh or Os without moments, to which it gave under 2.3 eV, HSE06's gap was always wider than the measured one, by 0.35 eV on average.", "Coordinates of k are in the reciprocal axes of the conventional cell.", "The remaining notes are on the crystal's structure and ground state.", "In our tests on compounds of Rh, Ir, Pd, Pt or Au with oxygen or a halogen, the gap in r²SCAN was typically 30 to 50% narrower than HSE06's, which may itself be too wide."], "caution": "Some of these results are doubtful; see the notes after them.", "structure": {"cell": {"a": 7.804, "b": 5.406, "c": 7.381, "beta": 98.71}, "sites": [["Na", "4e", 0.1504, 0.231, 0.3708], ["Rh", "4e", 0.3359, 0.7413, 0.2009], ["F", "4e", 0.1151, 0.569, 0.1923], ["F", "4e", 0.2105, 0.037, 0.1131], ["F", "4e", 0.3333, 0.6091, 0.9487], ["F", "4e", 0.438, 0.0832, 0.8057]], "relaxed_in": "r²SCAN", "starting_structure": "a guess, made by putting other elements into another crystal's structure, and relaxing or resizing it with learned potentials"}, "values": {"refractive_index_at_long_wavelengths": 1.7, "electronic_permittivity": 2.9, "refractive_index_at_589_nm": 1.75, "refractive_index_at_589_nm_by_polarisation": {"at 3° from a": 1.71, "along b": 1.73, "nearly perpendicular to the ab plane": 1.82}, "birefringence_at_long_wavelengths": 0.077, "birefringence_at_589_nm": 0.113, "abbe_number": 16, "onset_of_direct_absorption_at_1_per_μm_eV": 3.49, "onset_above_band_gap_eV": 0.11, "onset_of_direct_absorption_at_10_per_μm_eV": 3.75, "direct_absorption_at_589_nm_per_μm": 0, "efficiency_of_an_ideal_solar_cell_0.5_μm_thick_by_direct_absorption_percent": 1.4}, "ground_state": {"method": "r²SCAN", "program": "dft", "energy_above_hull_meV_per_atom": 0, "magnetic_order": "none"}, "notes_on_the_results": {"notes": ["The shift to HSE06's gap, of 1.83 eV, is probably set by d or f levels. It would then be false for the other transitions, and this spectrum far from the real one.", "Every transition is moved up by 1.83 eV, which makes the least direct gap 3.38 eV, as in HSE06. That is also its band gap.", "The transition across r²SCAN's least direct gap, at a point near k = (0.5, 0.2, 0), is forbidden or nearly so: its Kane energy 2|p|²/m is under 0.01 eV. No transition at that point up to 3.0 eV higher has a mean Kane energy of 1 eV.", "The polarisations' onsets lie close together: their spread, from where one reaches 1 per μm to where all do, is 0.02 eV.", "Up to 10 eV, the mean ε₂, smoothed by 0.1 eV, has peaks of 2.1 at 4.3 eV and 4.9 at 8.6 eV.", "The shift exceeds the gap that it corrects, so the strength of the absorption near the edge is uncertain."], "on_the_method": {"known_error": "In our test on pyrite, in which so large a shift was set by d levels, this method put the edge of absorption over 1 eV too high."}}, "run_times": {"this_property": ["HSE06 single point with band energies (24 atoms, 45 k-points, bands at 9 k-points): 55 s on 16 vCPUs (Intel Xeon).", "r²SCAN single point with independent-particle optics (24 atoms, 54 k-points, 196 bands, k·p interpolation between the k-points): 5.8 min on 4 vCPUs (Intel Xeon).", "r²SCAN single point with independent-particle optics (24 atoms, 54 k-points, 1 k-point for the optics, 54 empty bands): 66 s on 4 vCPUs (Intel Xeon).", "Together these used 42 vCPU-minutes."]}}